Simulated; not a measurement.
{"formula": "Zr2Ta3Fe", "space_group": "R-3m", "property": "electric field gradients and quadrupole couplings", "method": {"name": "r²SCAN", "program": "dft", "known_error": "In our tests on 74 crystals, none a known magnet or with a U, 83 quadrupole couplings lay typically 10% from the measured ones, but small ones can be far off, and in four salts with nearly degenerate d orbitals Fe's Mössbauer splittings were mostly 1.6 to 3 times too large."}, "notes": ["The gradients are for atoms at rest. Vzz is the tensor's principal value of largest size. A coupling is the size of eQVzz/h, for the isotope's tabulated quadrupole moment Q (Stone, IAEA, INDC(NDS)-0833, 2021).", "Spin–orbit coupling is left out, which can move the gradients at and beside Ta. In our tests it moved some heavy elements' by next to nothing, and Bi's in Bi₂Se₃ by over half.", "The gradients are those of the magnetic state, whose order, uneven filling of the orbitals or slight distortion can give a site a gradient or an asymmetry that the structure's symmetry forbids. Where it makes a site's atoms differ, the largest is given. An NQR line leaves out the hyperfine field of that order, which would split it.", "The remaining notes are on the crystal's structure and ground state.", "r²SCAN puts the magnetic metals Cr, Fe and Co too low in energy beside many of their compounds, so one that has been made can seem unstable, most of all where that element is among its competing phases.", "r²SCAN can give a metal moments that are too large, or that the real one lacks, and can choose the wrong order."], "caution": "Some of these results are doubtful; see the notes after them.", "structure": {"cell": {"a": 5.593, "c": 12.45}, "sites": [["Zr", "6c", 0, 0, 0.3754], ["Ta", "9d", 0.5, 0, 0.5], ["Fe", "3a", 0, 0, 0]], "relaxed_in": "r²SCAN", "starting_structure": "a guess, made by putting other elements into another crystal's structure, and relaxing or resizing it with learned potentials"}, "values": {"sites": {"Zr": {"Vzz_1e21_V_per_m2": -2.9, "asymmetry": 0.0, "isotope": "91Zr", "quadrupole_coupling_size_MHz": 12.4, "highest_NQR_line_MHz": 3.71}, "Ta": {"Vzz_1e21_V_per_m2": 7.29, "asymmetry": 0.91, "Vzz_axis": "at 61° to its shortest bond (to Fe)", "isotope": "181Ta", "quadrupole_coupling_size_MHz": 559, "highest_NQR_line_MHz": 109}, "Fe": {"Vzz_1e21_V_per_m2": -1.69, "asymmetry": 0.0}}}, "ground_state": {"method": "r²SCAN", "program": "dft", "energy_above_hull_meV_per_atom": 18, "magnetic_order": "antiferromagnetic"}, "notes_on_the_results": {"notes": ["By Löwdin's projections, Ta's d orbitals hold 4.19 electrons, and dxy + dx²−y² − (dxz + dyz)/2 − dz² is +0.06, with z along the axis of Vzz. These counts move charge from anions to cations, so they compare only between sites with like neighbours, and to about 0.03 electron. A positive imbalance makes Vzz more positive, but uneven p orbitals, which aren't counted, often outweigh it.", "At Zr and Fe, a coarser mesh of k-points may change the gradient by up to a quarter, or by 0.04 × 10²¹ V/m² where it is small.", "Where the asymmetry is near 1, Vzz's sign and axis say little."]}, "run_times": {"this_property": ["r²SCAN single point with electric field gradients, 2 runs (12 atoms, spin-polarised): 25 s (392 k-points) and 90 s (864 k-points) on 16 vCPUs (Intel Xeon).", "r²SCAN single point (12 atoms, 392 k-points, spin-polarised): 58 s on 16 vCPUs (Intel Xeon).", "Together these used 46 vCPU-minutes."]}}